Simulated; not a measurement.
{"formula": "Ir2Zn3", "space_group": "C2/m", "property": "electric field gradients and quadrupole couplings", "method": {"name": "r²SCAN", "program": "dft", "known_error": "These runs use's own PAW data, which differ from the ground state's."}, "notes": ["The gradients are for atoms at rest. Vzz is the tensor's principal value of largest size. A coupling is the size of eQVzz/h, for the isotope's tabulated quadrupole moment Q (Stone, IAEA, INDC(NDS)-0833, 2021). A site's number counts its element's sites in the structure's order.", "Spin–orbit coupling is left out, which can move the gradients at and beside Ir. In our tests it moved some heavy elements' by next to nothing, and Bi's in Bi₂Se₃ by over half."], "caution": "Some of these results are doubtful; see the notes after them.", "values": {"sites": {"Ir": {"Vzz_1e21_V_per_m2": -11.5, "asymmetry": 0.57, "Vzz_axis": "along b (towards a neighbouring Ir)", "isotope": "191Ir", "quadrupole_coupling_size_MHz": 226, "highest_NQR_line_MHz": 119}, "Zn1": {"Vzz_1e21_V_per_m2": -8.45, "asymmetry": 0.34, "isotope": "67Zn", "quadrupole_coupling_size_MHz": 24.9, "highest_NQR_line_MHz": 7.32}, "Zn2": {"Vzz_1e21_V_per_m2": 3.33, "asymmetry": 0.34, "isotope": "67Zn", "quadrupole_coupling_size_MHz": 9.82, "highest_NQR_line_MHz": 2.88}}}, "structure": {"cell": {"a": 8.61, "b": 2.796, "c": 6.68, "beta": 120.21}, "sites": [["Ir", "4i", 0.2071, 0, 0.8078], ["Zn", "2a", 0, 0, 0], ["Zn", "4i", 0.3975, 0, 0.5843]], "relaxed_in": "r²SCAN", "starting_structure": "a calculated one from the Alexandria database"}, "ground_state": {"method": "r²SCAN", "program": "dft", "energy_above_hull_meV_per_atom": 92, "magnetic_order": "none"}, "notes_on_the_results": {"notes": ["By Löwdin's projections in the DFT code, Ir's d orbitals hold 8.39 electrons, and dxy + dx²−y² − (dxz + dyz)/2 − dz² is +0.20, with z along the axis of Vzz. These counts move charge from anions to cations, so they compare only between sites with like neighbours, and to about 0.03 electron. A positive imbalance makes Vzz more positive, but uneven p orbitals, which aren't counted, often outweigh it.", "The gradient at Ir is less sure than the known error says.", "At Zn1 and Zn2, a coarser mesh of k-points may change the gradient by up to a quarter, or by 0.04 × 10²¹ V/m² where it is small."]}, "run_times": {"this_property": ["r²SCAN single point with electric field gradients (5 atoms, 6,468 k-points): 76 s on 4 vCPUs (Intel Xeon).", "r²SCAN single point with electric field gradients on a coarser k-mesh as a check (5 atoms, 2,904 k-points): 67 s on 4 vCPUs (Intel Xeon).", "r²SCAN single point (5 atoms, 1,344 k-points): 32 s on 4 vCPUs (AMD EPYC).", "Together these used 12 vCPU-minutes."]}}